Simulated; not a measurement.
{"formula": "Pb2OI2", "space_group": "C2/m", "property": "relaxed structure and formation energy", "method": {"name": "r²SCAN+rVV10", "program": "dft"}, "notes": ["A learned potential took the relaxation's first steps, and DFT finished it. No distortion of lower symmetry was looked for, except any that an order of spins or orbitals brings, so the crystal may be unstable against one.", "The values with spin–orbit coupling rest on a further run, with no atom moved. All the others leave it out. In our tests on four compounds of Pb, formation energies lay 0.12 eV per atom below measured enthalpies on average without the coupling, and 0.03 below with it.", "The hull is built from a list of measured and predicted phases of these elements, in the same method. Most of those were relaxed by a learned potential and then loosely by DFT, which in a few left the potential's cell as it was.", "Without spin–orbit coupling, which lowers free atoms of Tl, Pb, Bi and Po, the cohesive energy is too high.", "A label such as Pb1 counts that element's sites, in the structure's order.", "The formation energy is relative to fcc Pb, O₂ molecules and solid I₂.", "Our list of phases has no other structure of this formula, so none was compared.", "The gap in r²SCAN+rVV10 is typically 20 to 30% too narrow, by our tests.", "With spin–orbit coupling a gap in r²SCAN+rVV10 is usually too narrow, so it needn't be nearer the real one than the gap without."], "values": {"formation_energy_eV_per_atom": -0.954, "energy_above_hull_meV_per_atom": 40, "cohesive_energy_eV_per_atom": 3.35, "band_gap_eV": 2.37, "gap_is_direct": false, "least_direct_gap_eV": 2.43, "density_g_per_cm3": 6.74, "volume_Å3_per_atom": 33.71, "magnetic_order": "none", "formation_energy_with_spin_orbit_eV_per_atom": -0.851, "band_gap_with_spin_orbit_eV": 2.05, "least_direct_gap_with_spin_orbit_eV": 2.1, "dimensions_of_bonding": 3, "is_polar": false, "nearest_neighbours_Å": {"Pb–O": 2.15, "Pb–I": 3.25}, "neighbours": {"Pb1": "2 O at 2.24 Å (76° apart), 4 I (2 at 3.33, 1 at 3.69 and 1 at 3.74 Å) and 1 Pb at 3.52 Å [1 more I at 3.96 Å]", "Pb2": "1 O at 2.15 Å and 5 I (4 at 3.25 to 3.30 and 1 at 3.90 Å)", "O": "3 Pb (1 at 2.15 and 2 at 2.24 Å)", "I1": "4 Pb (1 at 3.25, 2 at 3.30 and 1 at 3.69 Å)", "I2": "5 Pb (3 at 3.27 to 3.33 and 2 at 3.74 to 3.90 Å)"}, "lowest_mixture_of_other_formulas": [{"formula": "Pb3O2I2", "space_group": "Pnma", "share_of_atoms": 0.7, "formation_energy_eV_per_atom": -1.105, "structure_is_from": "the Materials Project"}, {"formula": "PbI2", "space_group": "P6_3mc", "share_of_atoms": 0.3, "formation_energy_eV_per_atom": -0.732, "structure_is_from": "the Materials Project"}], "energy_above_that_mixture_meV_per_atom": 40}, "structure": {"cell": {"a": 13.206, "b": 6.571, "c": 9.584, "beta": 125.83}, "sites": [["Pb", "4i", 0.0595, 0, 0.3771], ["Pb", "4i", 0.3087, 0, 0.8795], ["O", "4i", 0.1204, 0, 0.6494], ["I", "4i", 0.1858, 0, 0.0909], ["I", "4i", 0.4079, 0, 0.6365]], "relaxed_in": "r²SCAN+rVV10", "before_relaxation": {"source": "a calculated one from the Alexandria database", "space_group": "C2/m", "cell": {"a": 13.992, "b": 6.631, "c": 10.01, "beta": 126.24}, "sites": [["Pb", "4i", 0.0579, 0, 0.383], ["Pb", "4i", 0.2971, 0, 0.8757], ["O", "4i", 0.1157, 0, 0.6471], ["I", "4i", 0.1798, 0, 0.0798], ["I", "4i", 0.4043, 0, 0.6573]]}}, "notes_on_the_results": {"notes": ["Through its 2 O and 4 I, Pb1 shares edges with 7 Pb, and corners with 5 Pb (Pb–I–Pb 98 to 162°). Through its 1 O and 5 I, Pb2 shares edges with 7 Pb, and corners with 5 Pb (Pb–I–Pb 98 to 171°).", "No moments survive from a start with parallel spins.", "The band gap is indirect, from a point near k = (0.38, 0.52, −0.39) to a point near k = (0, 0.48, 0). At their nearest, the two edges' k-points lie 0.26 Å⁻¹ apart. The least direct gap lies at a point near k = (0, 0.5, 0). Here k is in the reciprocal axes of the conventional cell."], "on_the_method": {"known_error": "On compounds with a large volume per atom in our tests, it missed measured formation enthalpies by 0.06 eV per atom and volumes by 1.7% on average. Its competing phases and elements may have used any of our builds. Put on one zero, their energies agreed within 0.13 meV per atom in nine of ten, but about one magnetic run in fifty ended in another state."}}, "run_times": {"relaxation_and_ground_state": ["The learned potential PET-MAD, first guess at the structure, which DFT may not use (10 atoms): 17 s on 4 vCPUs (AMD EPYC).", "r²SCAN+rVV10 single point, 2 runs (10 atoms): 8 s (18 k-points) and 31 s (30 k-points, spin-polarised) on 4 vCPUs (Intel Xeon).", "r²SCAN+rVV10 relaxation, 2 runs (10 atoms): 4 s (120 k-points, 2 steps) and 7 s (30 k-points, 8 steps) on 16 vCPUs (AMD EPYC).", "r²SCAN+rVV10 single point with band energies (10 atoms, 36 k-points, bands at 79 k-points): 8 s on 16 vCPUs (Intel Xeon).", "r²SCAN+rVV10 single point with band energies, 2 runs (10 atoms, 36 k-points): 23 s (bands at 17 k-points) and 24 s (bands at 15 k-points) on 4 vCPUs (Intel Xeon).", "r²SCAN+rVV10+SOC single point with band energies, 2 runs (10 atoms, 18 k-points): 11 s (with a search for the band edges over many further k-points) and 12 s (bands at 14 k-points) on 16 vCPUs.", "Together these used 18 vCPU-minutes."]}}